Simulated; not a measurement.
{"formula": "Ca3SnO", "space_group": "Pm-3m", "property": "refractive index and optical absorption", "method": {"name": "r²SCAN with spin–orbit coupling, by independent particles, with the shift that would give HSE06's gap without the coupling, and without excitons, local fields or phonons", "program": "dft"}, "notes": ["Optical spectrum by independent particles, in the DFT code with r²SCAN and spin–orbit coupling, on the structure that r²SCAN relaxed, without excitons, local fields or phonons. Each transition is smeared by 0.1 eV, which limits how well an onset is placed.", "The remaining notes are on the crystal's structure and ground state.", "With spin–orbit coupling a gap in r²SCAN is usually too narrow, so it needn't be nearer the real one than the gap without."], "caution": "Some of these results are doubtful; see the notes after them.", "values": {"refractive_index_at_589_nm": null, "onset_of_direct_absorption_at_1_per_μm_eV": null}, "structure": {"cell": {"a": 4.817}, "sites": [["Ca", "3c", 0, 0.5, 0.5], ["Sn", "1a", 0, 0, 0], ["O", "1b", 0.5, 0.5, 0.5]], "relaxed_in": "r²SCAN", "starting_structure": "a measured one from the Crystallography Open Database"}, "ground_state": {"method": "r²SCAN", "program": "dft", "energy_above_hull_meV_per_atom": 0, "magnetic_order": "none"}, "notes_on_the_results": {"notes": ["Since the unshifted direct gap with the coupling is so narrow, none of the figures in these notes is given as a value.", "Every transition is moved up by 0.23 eV, which without the coupling would make the least direct gap 0.37 eV, as in HSE06. The coupling narrows r²SCAN's least direct gap by 0.13 eV, to 0.01 eV, which the shift makes 0.24 eV. It narrows r²SCAN's band gap by 0.13 eV, and the same change turns the 0.37 eV in HSE06 into 0.24 eV.", "Averaged over polarisations, absorption reaches 1 per μm (10⁴ cm⁻¹) at 0.24 eV, which is at the band gap of 0.24 eV, and 10 per μm at 0.24 eV. At 589 nm (2.10 eV) it is 30 per μm.", "Up to 7 eV, the mean ε₂ has peaks of 14 at 3.6 eV and 9.9 at 4.6 eV.", "With the ions held, the mean permittivity is 261.69 in the static limit, for a long-wave index of 16.18. At 589 nm the refractive index is 2.68. That photon's energy lies above the direct gap, so the index there is the real part of a complex one, and can change fast with the wavelength. The index doesn't rise from 656 nm to 486, where it is 2.81 and 2.71, so it has no Abbe number.", "Sunlight (AM1.5G) offers 69.0 mA/cm² above the band gap of 0.24 eV, of which a film 500 nm thick on a mirror, with no reflection at its front, absorbs 69.0. With only the radiative loss of a perfect absorber with that gap, the film's efficiency would be 2.7%.", "Without the coupling, by the same functional and shift, absorption would reach 1 per μm at 0.37 eV, which is at its band gap of 0.37 eV; at 589 nm the absorption would be 27 per μm and the index 3.13; the film's efficiency would be 8.1%.", "The shift exceeds the unshifted direct gap with the coupling, so the strength of the absorption near the edge is uncertain. With the coupling the unshifted direct gap is under 0.15 eV. In this sum one k-point at so narrow a gap stands for its whole cell of the mesh, or is missed, so the absorption near the edge and the permittivity can be out several times over.", "The remaining notes are on the crystal's structure and ground state.", "In r²SCAN, a gap as narrow as this crystal's is often half the real one, or less."], "on_the_method": {"known_error": "Our tests don't cover a spectrum that fails its checks."}}, "run_times": {"this_property": ["HSE06 single point (5 atoms, 128 k-points): 9 s on 16 vCPUs (AMD EPYC).", "HSE06 single point with band energies, 4 runs (5 atoms, 128 k-points, bands at 2 k-points): 17 to 20 s each on 16 vCPUs (AMD EPYC), summing to 74 s.", "r²SCAN+SOC single point with band energies (5 atoms, 128 k-points, with a search for the band edges): 7 s on 16 vCPUs (AMD EPYC).", "r²SCAN+SOC ground state and band symmetries (5 atoms, 6×6×6 k-mesh): 11 s on 16 vCPUs (Intel Xeon).", "r²SCAN+SOC single point with independent-particle optics (5 atoms, 500 k-points, 13,500-point k-mesh for the optics, 74 empty bands): 2.1 min on 16 vCPUs (AMD EPYC).", "r²SCAN single point with independent-particle optics (5 atoms, 500 k-points, 13,500-point k-mesh for the optics, 37 empty bands): 10 s on 16 vCPUs (AMD EPYC).", "r²SCAN single point with independent-particle optics (5 atoms, 250 k-points, 37 empty bands): 73 s on 4 vCPUs (AMD EPYC).", "Together these used 69 vCPU-minutes."]}}